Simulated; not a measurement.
{"formula": "FeIr3", "space_group": "Pmmm", "property": "relaxed structure and formation energy", "method": {"name": "r²SCAN", "program": "dft", "known_error": "On magnetic metals in our tests, it missed measured formation enthalpies by 0.08 eV per atom and volumes by 2% on average. Its competing phases and elements may have used any of our builds. Put on one zero, their energies agreed within 0.13 meV per atom in nine of ten, but about one magnetic run in fifty ended in another state."}, "notes": ["A learned potential took the relaxation's first steps, and DFT finished it. No distortion of lower symmetry was looked for, except any that an order of spins or orbitals brings, so the crystal may be unstable against one.", "The values with spin–orbit coupling rest on a further run, with no atom moved and the spins started along c. All the others leave it out.", "The hull is built from a list of measured and predicted phases of these elements, in the same method. Most of those were relaxed by a learned potential and then loosely by DFT, which in a few left the potential's cell as it was.", "In our tests the cohesive energies of 22 transition metals missed by 0.4 eV per atom on average, and a compound carries its elements' errors in proportion.", "The states at the Fermi level are averaged over about 0.1 eV.", "A label such as Ir1 counts that element's sites, in the structure's order.", "The formation energy is relative to ferromagnetic bcc Fe and fcc Ir.", "r²SCAN puts the magnetic metals Cr, Fe and Co too low in energy beside many of their compounds, so one that has been made can seem unstable, most of all where that element is among its competing phases. In our tests, the formation energies of CoSb, Co₂P, Zr₂Co, HfCo₂, FeGe, FeSi and Cr₃Si lay about 0.1 to 0.2 eV per atom above measured ones, but those of Pt's alloys with Cr or Fe (CrPt₃, FePt, FePt₃ and Fe₃Pt) lay about as far below.", "r²SCAN can give a metal moments that are too large, or that the real one lacks, and can choose the wrong order."], "caution": "Some of these results are doubtful; see the notes after them.", "values": {"formation_energy_eV_per_atom": -0.063, "energy_above_hull_meV_per_atom": 51, "cohesive_energy_eV_per_atom": 6.57, "band_gap_eV": 0.0, "states_at_fermi_level_per_eV_per_atom": 0.87, "unenhanced_sommerfeld_coefficient_mJ_per_K2_per_mol_of_atoms": 2.06, "density_g_per_cm3": 19.08, "volume_Å3_per_atom": 13.76, "magnetic_order": "antiferromagnetic", "kind_of_order_is_decided_in_this_method": true, "net_moment_μB_per_formula_unit": 0.0, "formation_energy_with_spin_orbit_eV_per_atom": -0.069, "band_gap_with_spin_orbit_eV": 0.0, "states_at_fermi_level_with_spin_orbit_per_eV_per_atom": 0.88, "dimensions_of_bonding": 3, "is_polar": false, "nearest_neighbours_Å": {"Ir–Ir": 2.64, "Fe–Ir": 2.67}, "neighbours": {"Fe": "10 Ir (8 at 2.67 and 2 at 2.69 Å) and 2 Fe at 2.72 Å [cuboctahedron]", "Ir1": "2 Fe at 2.69 Å and 10 Ir (8 at 2.70 and 2 at 2.72 Å) [cuboctahedron]", "Ir2": "8 Ir at 2.64 to 2.74 Å and 4 Fe at 2.67 Å [cuboctahedron]"}, "lowest_mixture_of_other_formulas": [{"formula": "FeIr7", "space_group": "Fm-3m", "share_of_atoms": 0.667, "formation_energy_eV_per_atom": -0.071, "structure_is_from": "Alexandria"}, {"formula": "FeIr", "space_group": "Pm-3m", "share_of_atoms": 0.333, "formation_energy_eV_per_atom": -0.2, "structure_is_by_analogy": true}], "energy_above_that_mixture_meV_per_atom": 51}, "measured": ["Measured on Ir3Fe (chengdeite, Pm-3m): density 19.3 g/cm³ (X-ray density)."], "structure": {"cell": {"a": 2.719, "b": 3.764, "c": 5.378}, "sites": [["Fe", "1a", 0, 0, 0], ["Ir", "1c", 0, 0, 0.5], ["Ir", "2t", 0.5, 0.5, 0.2455]], "relaxed_in": "r²SCAN", "before_relaxation": {"source": "a calculated one from the Alexandria database", "space_group": "Pmmm", "cell": {"a": 2.714, "b": 3.792, "c": 5.417}, "sites": [["Fe", "1a", 0, 0, 0], ["Ir", "1c", 0, 0, 0.5], ["Ir", "2t", 0.5, 0.5, 0.2447]]}}, "notes_on_the_results": {"notes": ["Another structure of this formula, one from the Materials Project in space group I4/mmm, lies 35 meV per atom below the crystal. That structure has a formation energy of −0.099 eV per atom and 13.8 Å³ per atom, and is listed with 4 atoms in its primitive cell. On its own mesh of k-points, that structure's gap is zero in r²SCAN.", "Another structure of this formula, one from the Materials Project in space group Pm-3m, lies 20 meV per atom below the crystal."]}, "run_times": {"relaxation_and_ground_state": ["The learned potential PET-OMat, first guess at the structure, which DFT may not use (4 atoms): 7 s on 4 vCPUs (AMD EPYC).", "r²SCAN single point, 16 runs: from 7 s (4 atoms, 560 k-points, light settings) to 17 s (8 atoms, 300 k-points, spin-polarised, light settings) on 4 vCPUs (AMD EPYC), summing to 3.2 min.", "r²SCAN single point, 5 runs (spin-polarised): from 11 s (16 atoms, 150 k-points, light settings) to 16 s (16 atoms, 168 k-points, light settings) on 16 vCPUs (AMD EPYC), summing to 69 s.", "r²SCAN relaxation, 5 runs (spin-polarised): from 11 s (8 atoms, 384 k-points, 5 steps) to 21 s (4 atoms, 3,744 k-points, 5 steps) on 16 vCPUs (AMD EPYC), summing to 79 s.", "r²SCAN single point with band energies (8 atoms, 792 k-points, bands at 354 k-points, spin-polarised): 20 s on 16 vCPUs (AMD EPYC).", "r²SCAN single point with density of states (8 atoms, 192 k-points, 1,536-point k-mesh for the density of states, spin-polarised): 20 s on 16 vCPUs (AMD EPYC).", "r²SCAN+SOC single point with density of states (8 atoms, 192 k-points, 1,536-point k-mesh for the density of states): 41 s on 16 vCPUs (AMD EPYC).", "Together these used 75 vCPU-minutes."]}}